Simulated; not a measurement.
{"formula": "SrOsO3", "space_group": "Pnma", "property": "Bader charges", "method": {"name": "r²SCAN, with Bader's analysis of the density", "program": "our DFT code", "known_error": "In our tests on over 100 crystals, our DFT code's and VASP's mean charges of an element differed by 0.01 e in the median, and by about 0.3 e at most, in perchlorates, where our DFT code's match a calculation with all the electrons."}, "notes": ["A Bader charge is not an oxidation state: in a salt it's usually smaller, and in an alloy it also counts how the atoms share the space.", "Our own script averages the atoms' charges, and gives any maximum of the density on a bond between two like atoms of a non-metal or metalloid to those atoms.", "Electrons between the atoms, as in an electride, count as an atom's unless the density has a maximum there.", "The values leave out spin–orbit coupling.", "The remaining notes are on the crystal's structure and ground state.", "A real form can lie above another if it is made at high pressure or temperature. DFT can also misrank two forms, as r²SCAN puts rutile above anatase, and hcp Co above bcc.", "Without a U, r²SCAN can turn an insulating oxide or halide with moments into a metal.", "The magnetic orders were compared without spin–orbit coupling, which is strong on Os, and can change which is lowest.", "r²SCAN can give a metal moments that are too large, or that the real one lacks, and can choose the wrong order."], "caution": "The crystal's structure or ground state is in some doubt; see the notes after the results.", "values": {"mean_charges_e": {"Sr": 1.63, "Os": 1.98, "O": -1.2}, "mean_basin_volumes_Å3": {"Sr": 15.2, "Os": 11.6, "O": 11.6}}, "structure": {"cell": {"a": 5.563, "b": 7.905, "c": 5.608}, "sites": [["Sr", "4c", 0.0263, 0.25, 0.4964], ["Os", "4a", 0, 0, 0], ["O", "4c", 0.4957, 0.25, 0.5606], ["O", "8d", 0.2176, 0.5312, 0.7179]], "relaxed_in": "r²SCAN", "starting_structure": "a calculated one from the Materials Project"}, "ground_state": {"method": "r²SCAN", "program": "our DFT code", "energy_above_hull_meV_per_atom": 70, "magnetic_order": "ferromagnetic"}, "notes_on_the_results": {"notes": ["The remaining notes are on the crystal's structure and ground state.", "Another structure of this formula, one from Alexandria in space group C2/m, lies 68 meV per atom below the crystal.", "Spin–orbit coupling takes the ground state's density of states at the Fermi level from 0.22 to 0.30 per eV per atom.", "By the formula's charges, its Os has four 5d electrons, and in an octahedron spin–orbit coupling usually leaves such an ion with no moment (J = 0). So the real crystal may well have no moments on Os, and no order of them. In our tests K₂OsBr₆ and Ba₂YIrO₆ kept their moments even with the coupling, though both are really non-magnetic (Warzanowski et al., doi:10.1103/PhysRevB.108.125120, 2023; and Hammerath et al., arXiv:1707.06027, 2017)."]}, "run_times": {"this_property": ["Our DFT code, r²SCAN single point with Bader charges (20 atoms, 448 k-points, spin-polarised): 34 s on 16 vCPUs (AMD EPYC)."]}}